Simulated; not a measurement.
{"formula": "NbCo4Ir", "space_group": "F-43m", "property": "relaxed structure and formation energy", "method": {"name": "r²SCAN", "program": "dft", "known_error": "On magnetic metals in our tests, it missed measured formation enthalpies by 0.08 eV per atom and volumes by 2% on average. Its competing phases and elements may have used any of our builds. Put on one zero, their energies agreed within 0.13 meV per atom in nine of ten, but about one magnetic run in fifty ended in another state."}, "notes": ["A learned potential took the relaxation's first steps, and DFT finished it. No distortion of lower symmetry was looked for, except any that an order of spins or orbitals brings, so the crystal may be unstable against one.", "The values with spin–orbit coupling rest on a further run, with no atom moved and the spins started along c. All the others leave it out.", "The hull is built from a list of measured and predicted phases of these elements, in the same method. Most of those were relaxed by a learned potential and then loosely by DFT, which in a few left the potential's cell as it was.", "In our tests the cohesive energies of 22 transition metals missed by 0.4 eV per atom on average, and a compound carries its elements' errors in proportion.", "The states at the Fermi level are averaged over about 0.1 eV.", "The formation energy is relative to bcc Nb, ferromagnetic fcc Co (lower in r²SCAN than its usual form) and fcc Ir.", "Our list of phases has no other structure of this formula, so none was compared.", "r²SCAN puts the magnetic metals Cr, Fe and Co too low in energy beside many of their compounds, so one that has been made can seem unstable, most of all where that element is among its competing phases. In our tests, the formation energies of CoSb, Co₂P, Zr₂Co, HfCo₂, FeGe, FeSi and Cr₃Si lay about 0.1 to 0.2 eV per atom above measured ones, but those of Pt's alloys with Cr or Fe (CrPt₃, FePt, FePt₃ and Fe₃Pt) lay about as far below.", "r²SCAN can give a metal moments that are too large, or that the real one lacks, and can choose the wrong order."], "values": {"formation_energy_eV_per_atom": -0.181, "energy_above_hull_meV_per_atom": 16, "cohesive_energy_eV_per_atom": 5.59, "band_gap_eV": 0.0, "states_at_fermi_level_per_eV_per_atom": 0.81, "unenhanced_sommerfeld_coefficient_mJ_per_K2_per_mol_of_atoms": 1.91, "density_g_per_cm3": 11.64, "volume_Å3_per_atom": 12.39, "magnetic_order": "ferromagnetic", "kind_of_order_is_decided_in_this_method": true, "net_moment_μB_per_formula_unit": 7.5, "formation_energy_with_spin_orbit_eV_per_atom": -0.182, "band_gap_with_spin_orbit_eV": 0.0, "states_at_fermi_level_with_spin_orbit_per_eV_per_atom": 0.77, "dimensions_of_bonding": 3, "is_polar": false, "nearest_neighbours_Å": {"Co–Co": 2.35, "Co–Ir": 2.77, "Nb–Co": 2.77}, "neighbours": {"Nb": "12 Co at 2.77 Å and 4 Ir at 2.89 Å", "Co": "6 Co (3 at 2.35 and 3 at 2.37 Å), 3 Ir at 2.77 Å and 3 Nb at 2.77 Å [icosahedron]", "Ir": "12 Co at 2.77 Å and 4 Nb at 2.89 Å"}, "lowest_mixture_of_other_formulas": [{"formula": "Co", "share_of_atoms": 0.667}, {"formula": "NbIr", "space_group": "Cmcm", "share_of_atoms": 0.333, "formation_energy_eV_per_atom": -0.59}], "energy_above_that_mixture_meV_per_atom": 16}, "structure": {"cell": {"a": 6.674}, "sites": [["Nb", "4a", 0, 0, 0], ["Co", "16e", 0.6246, 0.6246, 0.6246], ["Ir", "4c", 0.25, 0.25, 0.25]], "relaxed_in": "r²SCAN", "before_relaxation": {"source": "a calculated one from the Alexandria database", "space_group": "F-43m", "cell": {"a": 6.693}, "sites": [["Nb", "4a", 0, 0, 0], ["Co", "16e", 0.6244, 0.6244, 0.6244], ["Ir", "4c", 0.25, 0.25, 0.25]]}}, "run_times": {"relaxation_and_ground_state": ["The learned potential PET-OMat, first guess at the structure, which DFT may not use (6 atoms): 8 s on 4 vCPUs (Intel Xeon).", "r²SCAN single point (6 atoms, 5×5×5 k-mesh, spin-polarised): 12 s on 4 vCPUs (AMD EPYC).", "r²SCAN relaxation (6 atoms, 8×8×8 k-mesh, spin-polarised, 5 steps): 18 s on 4 vCPUs (AMD EPYC).", "r²SCAN relaxation, 3 runs (spin-polarised): from 16 s (12 atoms, 256 k-points, 6 steps) to 26 s (12 atoms, 256 k-points, 7 steps) on 16 vCPUs (AMD EPYC), summing to 58 s.", "r²SCAN single point, 8 runs: from 7 s (6 atoms, 9×9×9 k-mesh, light settings) to 44 s (12 atoms, 432 k-points, spin-polarised, light settings) on 4 vCPUs (AMD EPYC), summing to 2.8 min.", "r²SCAN single point, 4 runs (12 atoms, spin-polarised): from 12 s to 22 s (both of those: 432 k-points, light settings) on 16 vCPUs (AMD EPYC), summing to 66 s.", "r²SCAN single point with band energies (6 atoms, 11×11×11 k-mesh, bands at 108 k-points, spin-polarised): 27 s on 4 vCPUs (AMD EPYC).", "r²SCAN single point with density of states (6 atoms, 6×6×6 k-mesh, 12×12×12 k-mesh for the density of states, spin-polarised): 15 s on 4 vCPUs (AMD EPYC).", "r²SCAN+SOC single point with density of states (6 atoms, 6×6×6 k-mesh, 12×12×12 k-mesh for the density of states): 21 s on 16 vCPUs (AMD EPYC).", "Together these used 55 vCPU-minutes."]}}